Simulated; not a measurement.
{"title": "Ligand's substitution by a radical, on hydroxylated α-Al₂O₃(0001), with 15.3 bridging OH per nm²: first AlMe₂(OiPr) monomer binds at O–H and loses Me as CH₄; and in this step the radical OH replaces the grafted group's Me, which leaves as a radical", "sort": "ligand's substitution by a radical", "process": "Steps of this sort occur in a plasma's half-cycle of atomic layer deposition. These molecules and this surface are one of many combinations that were calculated for comparison, and need not be a working process.", "equation": "O–AlMe(OiPr)* + OH → O–Al(OH)(OiPr)* + Me", "notation": "A star marks what is bound to the surface. The atoms before a grafted atom count the surface's hydrogens that its ligands have taken, and it may be bonded to more. Me is methyl and OiPr is isopropoxo.", "surface": "hydroxylated α-Al₂O₃(0001), with 15.3 bridging OH per nm², carrying the product of O–H* + AlMe₂(OiPr) → O–AlMe(OiPr)* + CH₄. Its Al atom is bonded to one O and one OH of the face's own", "molecules": ["AlMe₂(OiPr), isopropoxodimethylaluminium (DMAI)", "OH, hydroxyl radical"], "series": [{"series": "on several surfaces: first AlMe₂(OiPr) monomer binds at X–H and loses Me as CH₄; and in this step the radical OH replaces the grafted group's Me, which leaves as a radical", "what_changes": "the surface", "here": "hydroxylated α-Al₂O₃(0001), with 15.3 bridging OH per nm²"}, {"series": "on hydroxylated α-Al₂O₃(0001), with 15.3 bridging OH per nm²: first a precursor of Al binds at O–H and loses Me as CH₄; and in this step the radical OH replaces the grafted group's Me, which leaves as a radical", "what_changes": "the rest of the precursor", "here": "AlMe₂(OiPr) monomer"}, {"series": "on hydroxylated α-Al₂O₃(0001), with 15.3 bridging OH per nm²: first AlMe₂(OiPr) monomer binds at O–H and loses Me as CH₄; and in this step the radical R replaces the grafted group's Me, which leaves as a radical", "what_changes": "the radical R", "here": "OH"}], "method": {"slab": "The slab was cut from the bulk crystal, with 4 Al–O₃–Al layers, of which the lowest is held. Each outer Al was replaced by three H. Its back is bare and relaxed. The cell has r²SCAN+rVV10's own lattice constants. For this record DFT relaxed all but the 35 held atoms of the slab's 169 (Al₅₀C₄H₃₀O₈₅), in a periodic cell of 12.58 by 12.58 Å at 120° (1.37 nm²) that is 25 Å high.", "dft": "Plane-wave PAW DFT in our DFT code, with a cutoff of 540 eV (around which the plane waves fade out), the Γ point alone, Gaussian smearing of 0.01 eV and a dipole correction. Each gas is one molecule in a box, at the same cutoff. Structures were converged on r²SCAN+rVV10's own forces, to 0.03 eV/Å unless a doubt says otherwise, by our optimiser, in which a learned potential only chooses the next point. Each energy is then a single point with a search for lower electronic states, magnetic ones included. The values in HSE06-D3(BJ), rev-vdW-DF2, RPBE and ωB97M-V are such single points on r²SCAN+rVV10's structures, and not those methods' own minima or saddles. RPBE has no dispersion term, so can put a state that dispersion binds, as it does a large adsorbed molecule, far too high.", "search": "The radical was set down by rule at the most open site, and the path was sought in DFT from there. A wider search, with a learned potential, gave no path that DFT followed without other bonds changing. Another path, or another reaction altogether, may exist.", "zero_point_terms": "They are harmonic, from the vibrations of 13 atoms at and around the reacting bonds, with all the others held. Each is for r²SCAN+rVV10's own states, and needn't suit a method whose value is between others.", "warnings": "The optimiser's points go through the program's interface for dynamics, which can warn of a trajectory's energy whenever the search jumps to an unrelated structure. A real change of electronic state at a given structure shows against its single point, and is then listed as a doubt."}, "known_errors": ["This sort of step hasn't been checked against measurements. Where 17 of our saddles' energies from the gas were set against experiments, mostly for small molecules on silicon and metals, r²SCAN+rVV10 was off by 0.38 eV on average (70% of their mean size), and too low in 16. On the same structures the error was 0.30 eV (55%) in rev-vdW-DF2, 0.28 eV (51%) in RPBE.", "On our structures, mostly of non-metals, VASP's single points repeated 133 of r²SCAN+rVV10's barriers to 0.008 eV on average (1% of their mean size), and 159 reaction energies to 0.012 eV (1%). A finer k-mesh moved such values by under 0.01 eV on average (under 1%), and by 0.17 eV at most.", "Energies are electronic ones, extrapolated to no smearing, with no zero-point, thermal or entropy terms and no spin–orbit coupling. They hold for this slab and coverage, and the slab's size wasn't varied for this case."], "reacting_bonds": {"site_and_mechanism": "at the grafted Al", "bonds_to_form": ["Al154–O170"], "bonds_to_break": ["Al154–C155"]}, "outcome": "No barrier was found along this path. DFT followed it downhill to the reacted state. It starts 0.25 eV below the reactants apart, with the gas's nearest atom 2.4 Å from one of the surface's. The path's largest rise is from the path's end to the products apart.", "values": [{"quantity": "barrier from the path's start to its end", "definition": "No saddle was found, in r²SCAN+rVV10. The other methods didn't test that.", "eV": {"r²SCAN+rVV10": 0.0}}, {"quantity": "largest rise", "definition": "Each method's own largest rise from one state to a later one, between the reactants and the products, among the states that it calculated. In r²SCAN+rVV10 it's from the path's end to the products apart.", "eV": {"r²SCAN+rVV10": 0.28, "HSE06-D3(BJ)": 0.3, "rev-vdW-DF2": 0.27, "RPBE": 0.0, "ωB97M-V": 0.28}, "agreement": "The slab's 4 methods with dispersion span 0.03 eV, or 11% of r²SCAN+rVV10's value.", "zero_point_term_to_add_eV": {"r²SCAN+rVV10": -0.07}}, {"quantity": "reaction energy", "definition": "The energy of the products apart less that of the reactants apart. It's negative where the step releases energy. The surface after was relaxed from this path's end, and may not be in its lowest form.", "eV": {"r²SCAN+rVV10": -2.14, "HSE06-D3(BJ)": -1.93, "rev-vdW-DF2": -2.08, "RPBE": -2.01, "ωB97M-V": -1.99}, "agreement": "The slab's 4 methods with dispersion agree on the sign, and span 0.21 eV, or 10% of r²SCAN+rVV10's value. RPBE, without dispersion, has the same sign as r²SCAN+rVV10.", "zero_point_term_to_add_eV": {"r²SCAN+rVV10": 0.0}}, {"quantity": "reaction energy to the lowest product found", "definition": "The same equation's energy, to the lowest product found, which DFT relaxed from a like state that this or another case had reached on the same face. This case's series take this value. In it Al154 is bonded to O128, O170, O162, O116 and O124; O170 is bonded to H171 and Al154.", "eV": {"r²SCAN+rVV10": -2.54, "HSE06-D3(BJ)": -2.3, "rev-vdW-DF2": -2.44, "RPBE": -2.21, "ωB97M-V": -2.38}, "agreement": "The slab's 4 methods with dispersion agree on the sign, and span 0.24 eV, or 9% of r²SCAN+rVV10's value. RPBE, without dispersion, has the same sign as r²SCAN+rVV10."}, {"quantity": "reaction energy before anything leaves", "definition": "The energy of the path's end less that of the reactants apart.", "eV": {"r²SCAN+rVV10": -2.42, "HSE06-D3(BJ)": -2.24, "rev-vdW-DF2": -2.35, "RPBE": -2.0, "ωB97M-V": -2.27}, "agreement": "The slab's 4 methods with dispersion agree on the sign, and span 0.18 eV, or 7% of r²SCAN+rVV10's value. RPBE, without dispersion, has the same sign as r²SCAN+rVV10.", "zero_point_term_to_add_eV": {"r²SCAN+rVV10": 0.06}}, {"quantity": "desorption energy of what leaves", "definition": "The energy of the products apart less that of the path's end. It includes the surface's relaxation afterwards, and no barrier to it was searched for.", "eV": {"r²SCAN+rVV10": 0.28, "HSE06-D3(BJ)": 0.3, "rev-vdW-DF2": 0.27, "RPBE": -0.02, "ωB97M-V": 0.28}, "agreement": "The slab's 4 methods with dispersion agree on the sign, and span 0.03 eV, or 11% of r²SCAN+rVV10's value.", "zero_point_term_to_add_eV": {"r²SCAN+rVV10": -0.07}}], "states": {"about": "All of these are r²SCAN+rVV10's, unless a key names another method. An atom's number is its place in the cell, and a bonded neighbour is any atom within about 1.3 times the sum of the covalent radii, which at a saddle can be a mere contact. Energies count from the surface before the step, with any arriving gas far away. Stiff vibrations are the harmonic ones above 1300 cm⁻¹, of the atoms around the reacting bonds alone. Atoms' moments are Hirshfeld's. A slab's gap and edges are those of the whole thin slab at its k-points, surface states and underside included, so they aren't the material's own. Where a molecule has no bound empty level, its LUMO is a state of its box. The dipole is the whole cell's, and is positive where its positive end is on top.", "in_order": [{"state": "the surface before the step", "is": "a minimum", "lengths_Å": {"Al154–C155": 1.97}, "stiff_vibrations_per_cm": [1447, 1455, 2992, 3051, 3080, 3388, 3550], "bonded_neighbours_Å": {"Al154": "O121 1.77, O162 1.80, O114 1.90, O128 2.31, C155 1.97", "C155": "H156 1.09, H158 1.10, H157 1.10, Al154 1.97"}, "bader_charges_e": {"Al154": 2.53, "C155": -0.67}, "gap_eV": {"r²SCAN+rVV10": 4.88, "HSE06-D3(BJ)": 5.53}, "band_edges_from_the_vacuum_eV": {"r²SCAN+rVV10": {"highest_filled": -5.76, "lowest_empty": -0.88}, "HSE06-D3(BJ)": {"highest_filled": -6.45, "lowest_empty": -0.92}}, "dipole_e_Å": 0.45}, {"state": "the arriving gas", "is": "a molecule of HO", "stiff_vibrations_per_cm": [3717], "bonded_neighbours_Å": {"O170": "H171 0.97"}, "bader_charges_e": {"O170": -0.56}, "moments_muB": {"molecule": 1.0, "O170": 0.96}, "homo_lumo_gap_eV": {"r²SCAN+rVV10": 2.34, "HSE06-D3(BJ)": 4.1}}, {"state": "the path's start", "is": "no minimum, but the point from which DFT's free relaxation began, as a rule placed it", "energy_eV": -0.25, "lengths_Å": {"Al154–O170": 3.27, "Al154–C155": 1.99}}, {"state": "the path's end", "is": "a minimum", "energy_eV": -2.42, "lengths_Å": {"Al154–O170": 1.75, "Al154–C155": 4.33}, "stiff_vibrations_per_cm": [1393, 1423, 3070, 3243, 3264, 3430, 3518, 3882], "bonded_neighbours_Å": {"Al154": "O170 1.75, O121 1.77, O162 1.81, O114 1.90, O128 2.12", "C155": "H156 1.08, H158 1.08, H157 1.08", "O170": "H171 0.96, Al154 1.75"}, "bader_charges_e": {"Al154": 2.59, "C155": -0.16, "O170": -1.41}, "moments_muB": {"cell": 1.0, "C155": 0.77}, "gap_eV": {"r²SCAN+rVV10": 3.27, "HSE06-D3(BJ)": 4.18}, "dipole_e_Å": 0.5}, {"state": "the surface after the step", "is": "a minimum", "lengths_Å": {"Al154–O170": 1.74}, "stiff_vibrations_per_cm": [3436, 3523, 3889], "bonded_neighbours_Å": {"Al154": "O170 1.74, O121 1.77, O162 1.81, O114 1.90, O128 2.12", "O170": "H171 0.96, Al154 1.74"}, "bader_charges_e": {"Al154": 2.59, "O170": -1.42}, "gap_eV": {"r²SCAN+rVV10": 4.94, "HSE06-D3(BJ)": 5.7}, "band_edges_from_the_vacuum_eV": {"r²SCAN+rVV10": {"highest_filled": -5.73, "lowest_empty": -0.79}, "HSE06-D3(BJ)": {"highest_filled": -6.53, "lowest_empty": -0.83}}, "dipole_e_Å": 0.49}, {"state": "the leaving gas", "is": "a molecule of CH₃", "stiff_vibrations_per_cm": [1402, 1402, 3115, 3294, 3294], "bonded_neighbours_Å": {"C155": "H156 1.08, H158 1.08, H157 1.08"}, "bader_charges_e": {"C155": -0.1}, "moments_muB": {"molecule": 1.0, "C155": 0.82}, "homo_lumo_gap_eV": {"r²SCAN+rVV10": 3.84, "HSE06-D3(BJ)": 4.4}}]}, "structures": {"about": "Positions in Å of the reacting groups and the atoms that hold them, with the vacuum along +z. The slab is periodic in its plane, so two bonded atoms may be printed a cell apart. The minima and saddles are r²SCAN+rVV10's.", "the path's start": "O114 1.54 6.76 12.72; O121 0.67 4.38 12.63; O128 3.11 4.74 12.59; Al154 1.38 5.35 13.94; C155 2.56 4.74 15.41; H156 2.18 4.90 16.42; H157 3.56 5.18 15.36; H158 2.70 3.66 15.27; O162 -0.03 6.10 14.78; O170 2.77 7.92 15.40; H171 2.69 7.72 16.34", "the path's end": "O114 1.57 6.72 12.73; O121 0.68 4.33 12.57; O128 3.09 4.73 12.60; Al154 1.47 5.21 13.88; C155 1.49 1.22 15.56; H156 1.80 0.37 16.14; H157 2.03 2.16 15.61; H158 0.57 1.18 14.98; O162 0.10 5.98 14.77; O170 2.46 4.56 15.16; H171 2.16 4.73 16.05"}, "run_times": ["search for the lowest product with the learned potential PET-MAD and D3(BJ), 2 runs (171 to 174 atoms): 309 to 775 s each on 16 vCPUs (AMD EPYC, Intel Xeon).", "first guesses at the step's saddles with the learned potential PET-MAD and D3(BJ) (174 atoms): 635 s on 16 vCPUs (AMD EPYC).", "relaxations with a learned potential, and not DFT (169 atoms): 53 s on one shared H100.", "checks of the proposed structures with the learned potential PET-MAD and D3(BJ) (174 atoms): 67 s on 8 vCPUs (AMD EPYC).", "r²SCAN+rVV10 relaxation in our DFT code, with the learned potential PET-MAD choosing the steps, 16 runs (154 to 171 atoms): 34 to 1,574 s each on 16 vCPUs (AMD EPYC, Intel Xeon).", "r²SCAN+rVV10 single point in our DFT code, with a search for lower electronic states, 18 runs (154 to 171 atoms): 43 to 403 s each on 16 vCPUs (AMD EPYC, AMD EPYC 9755, Intel Xeon, Intel Xeon 6975P-C).", "r²SCAN+rVV10 relaxation of a molecule in our DFT code, with the learned potential PET-MAD choosing the steps, 3 runs (2 to 20 atoms): 30 to 75 s each on 8 vCPUs (AMD EPYC, Intel Xeon).", "r²SCAN+rVV10 single point of a molecule in our DFT code, with a search for lower electronic states, 3 runs (2 to 20 atoms): 20 to 35 s each on 8 vCPUs (AMD EPYC, AMD EPYC 9755).", "relaxations with the learned potential PET-MAD and D3(BJ) (169 atoms): 256 s on 16 vCPUs (Intel Xeon).", "search for the step's paths with the learned potential PET-MAD and D3(BJ) (171 atoms): 20,611 s on 16 vCPUs (AMD EPYC).", "r²SCAN+rVV10 search for saddles and their ends in our DFT code, with the learned potential PET-MAD choosing the steps, 2 runs (171 atoms): 719 to 14,808 s each on 16 vCPUs (AMD EPYC).", "rev-vdW-DF2 single point in our DFT code, with a search for lower electronic states, 3 runs (167 to 169 atoms): 45 to 80 s each on 16 vCPUs (AMD EPYC, Intel Xeon).", "RPBE single point in our DFT code, with a search for lower electronic states, 3 runs (167 to 169 atoms): 27 to 40 s each on 16 vCPUs (AMD EPYC, AMD EPYC 9755).", "HSE06-D3(BJ) single point in our DFT code, with a search for lower electronic states, 2 runs (167 atoms): 16 to 17 s each on one H100.", "ωB97M-V single point in our DFT code, with a search for lower electronic states, 2 runs (167 atoms): 24 to 40 s each on one H100.", "rev-vdW-DF2 single point of a molecule in our DFT code, with a search for lower electronic states, 2 runs (2 to 4 atoms): 18 to 20 s each on 8 vCPUs (AMD EPYC, AMD EPYC 9755).", "RPBE single point of a molecule in our DFT code, with a search for lower electronic states, 2 runs (2 to 4 atoms): 9 to 10 s each on 8 vCPUs (AMD EPYC, AMD EPYC 9755).", "HSE06-D3(BJ) single point of a molecule in our DFT code, with a search for lower electronic states, 2 runs (2 to 4 atoms): 11 to 12 s each on 8 vCPUs (AMD EPYC, AMD EPYC 9755).", "ωB97M-V single point of a molecule in our DFT code, with a search for lower electronic states, 2 runs (2 to 4 atoms): 33 to 43 s each on 8 vCPUs (AMD EPYC, AMD EPYC 9755).", "HSE06-D3(BJ) single point in our DFT code, with a search for lower electronic states (169 atoms): 17 s on one H200.", "ωB97M-V single point in our DFT code, with a search for lower electronic states (169 atoms): 23 s on one H200.", "r²SCAN+rVV10 force constants by finite differences in our DFT code, 4 runs (167 to 171 atoms): 493 to 3,105 s each on 16 vCPUs (AMD EPYC, AMD EPYC 9755, Intel Xeon 6975P-C, Intel Xeon Platinum 8488C).", "r²SCAN+rVV10 force constants by finite differences in our DFT code, 2 runs (2 to 4 atoms): 64 to 148 s each on 8 vCPUs (AMD EPYC, AMD EPYC 9755).", "rev-vdW-DF2 single points on 2 structures in our DFT code, with a search for lower electronic states (171 atoms): 168 s on 16 vCPUs (AMD EPYC 9755).", "RPBE single points on 2 structures in our DFT code, with a search for lower electronic states (171 atoms): 108 s on 16 vCPUs (AMD EPYC 9755).", "HSE06-D3(BJ) single points on 2 structures in our DFT code, with a search for lower electronic states (171 atoms): 28 s on one H100.", "ωB97M-V single points on 2 structures in our DFT code, with a search for lower electronic states (171 atoms): 52 s on one H100."]}